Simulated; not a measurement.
{"formula": "B4C", "space_group": "R-3m", "property": "the elastic constants, and the bulk, shear and Young's moduli", "method": {"name": "small strains, starting from the crystal as relaxed in PBE", "program": "our DFT code", "run_in": "PBE", "as_run": ["Our DFT code strained the relaxed crystal, in PBE."], "in_general": "The cell is strained slightly along each independent direction, its atoms are relaxed, and the elastic constants are read from the stresses, in the ground state's own method and magnetic order. The moduli are Hill's means for a dense polycrystal at 0 K. They say how a perfect crystal gives at first, and nothing of when it yields or breaks. Our DFT code, VASP or ABINIT gives the forces and stresses, and our own scripts fit the constants to them. Outside our DFT code they also relax the atoms, and they correct VASP's stress for its cutoff.", "caveats": ["This is the ideal B₁₂(CCC) structure that was first published. Real boron carbide has mostly B₁₁C icosahedra and C–B–C chains, and a model of that is calculated apart."]}, "notes": ["Our DFT code strained the relaxed crystal, in PBE."], "values": {"bulk_modulus_in_GPa": 226, "shear_modulus_in_GPa": 176, "Young's_modulus_in_GPa": 420}, "structure": {"cell": {"a": 5.643, "c": 12.109}, "sites": [["B", "18h", 0.1079, 0.8921, 0.3862], ["B", "18h", 0.1659, 0.8341, 0.1405], ["C", "3a", 0, 0, 0], ["C", "6c", 0, 0, 0.1101]], "relaxed_in": "PBE", "starting_structure": "a calculated one from the Materials Project"}, "notes_on_the_results": {"notes": ["Elastic constants in GPa (atoms relaxed under strains of about 1%, x along a and y in the plane of a and b): C₁₁ = 498, C₁₂ = 114, C₁₃ = 73.2, C₃₃ = 522, C₄₄ = 144, C₁₄ = 17.1.", "A polycrystal, by Hill's mean: bulk modulus 226 GPa, shear modulus 176 GPa, Young's modulus 420 GPa, Poisson's ratio 0.19."]}, "run_times": {"this_calculation": ["Our DFT code, PBE relaxation in a fixed cell for the elastic constants, 4 runs (15 atoms, 175 k-points, 5 steps): 8 to 13 s each on 16 vCPUs, summing to 38 s.", "Our DFT code, PBE relaxation in a fixed cell for the elastic constants (15 atoms, 175 k-points, 3 steps): 20 s on 4 vCPUs (Intel Xeon).", "Together these used 11 vCPU-minutes."]}}